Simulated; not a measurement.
{"formula": "TaMnRhPt", "space_group": "Pmmm", "property": "relaxed structure and formation energy", "method": {"name": "r²SCAN", "program": "dft", "known_error": "On magnetic metals in our tests, it missed measured formation enthalpies by 0.08 eV per atom and volumes by 2% on average. Its competing phases and elements may have used any of our builds. Put on one zero, their energies agreed within 0.13 meV per atom in nine of ten, but about one magnetic run in fifty ended in another state."}, "notes": ["A learned potential took the relaxation's first steps, and DFT finished it. No distortion of lower symmetry was looked for, except any that an order of spins or orbitals brings, so the crystal may be unstable against one.", "The values with spin–orbit coupling rest on a further run, with no atom moved and the spins started along c. All the others leave it out.", "The hull is built from a list of measured and predicted phases of these elements, in the same method. Most of those were relaxed by a learned potential and then loosely by DFT, which in a few left the potential's cell as it was.", "In our tests the cohesive energies of 22 transition metals missed by 0.4 eV per atom on average, and a compound carries its elements' errors in proportion.", "The states at the Fermi level are averaged over about 0.1 eV.", "Our list of phases has no other structure of this formula, so none was compared.", "r²SCAN can give a metal moments that are too large, or that the real one lacks, and can choose the wrong order."], "values": {"formation_energy_eV_per_atom": -0.602, "energy_above_hull_meV_per_atom": 41, "cohesive_energy_eV_per_atom": 6.18, "band_gap_eV": 0.0, "states_at_fermi_level_per_eV_per_atom": 0.5, "unenhanced_sommerfeld_coefficient_mJ_per_K2_per_mol_of_atoms": 1.18, "density_g_per_cm3": 14.95, "volume_Å3_per_atom": 14.83, "magnetic_order": "ferromagnetic", "kind_of_order_is_decided_in_this_method": true, "net_moment_μB_per_formula_unit": 2.89, "formation_energy_with_spin_orbit_eV_per_atom": -0.602, "band_gap_with_spin_orbit_eV": 0.0, "states_at_fermi_level_with_spin_orbit_per_eV_per_atom": 0.51, "dimensions_of_bonding": 3, "is_polar": false, "nearest_neighbours_Å": {"Mn–Pt": 2.71, "Ta–Rh": 2.71}, "neighbours": {"Ta": "4 Rh at 2.71 Å, 4 Pt at 2.77 Å and 4 Mn at 2.79 Å [cuboctahedron]", "Mn": "4 Pt at 2.71 Å, 4 Rh at 2.77 Å and 4 Ta at 2.79 Å [cuboctahedron]", "Rh": "4 Ta at 2.71 Å, 4 Mn at 2.77 Å and 4 Pt at 2.79 Å [cuboctahedron]", "Pt": "4 Mn at 2.71 Å, 4 Ta at 2.77 Å and 4 Rh at 2.79 Å [cuboctahedron]"}, "shortest_distances_of_other_pairs_Å": {"Ta–Ta": 3.81, "Mn–Mn": 3.81, "Rh–Rh": 3.81, "Pt–Pt": 3.81}, "lowest_mixture_of_other_formulas": [{"formula": "MnPt", "space_group": "P4/mmm", "share_of_atoms": 0.5, "formation_energy_eV_per_atom": -0.76, "structure_is_from": "the Materials Project"}, {"formula": "TaRh2", "space_group": "I4_1/amd", "share_of_atoms": 0.3, "formation_energy_eV_per_atom": -0.633, "structure_is_from": "our own calculations"}, {"formula": "Ta3Rh", "space_group": "Pm-3n", "share_of_atoms": 0.2, "formation_energy_eV_per_atom": -0.364, "structure_is_by_analogy": true}], "energy_above_that_mixture_meV_per_atom": 41}, "structure": {"cell": {"a": 3.873, "b": 3.805, "c": 4.024}, "sites": [["Ta", "1a", 0, 0, 0], ["Mn", "1d", 0.5, 0, 0.5], ["Rh", "1f", 0.5, 0.5, 0], ["Pt", "1g", 0, 0.5, 0.5]], "relaxed_in": "r²SCAN", "before_relaxation": {"source": "a calculated one from the Alexandria database", "space_group": "Pmmm", "cell": {"a": 3.858, "b": 3.866, "c": 3.994}, "sites": [["Ta", "1a", 0, 0, 0], ["Mn", "1d", 0.5, 0, 0.5], ["Rh", "1f", 0.5, 0.5, 0], ["Pt", "1g", 0, 0.5, 0.5]]}}, "notes_on_the_results": {"notes": ["The formation energy is relative to bcc Ta, antiferromagnetic δ-Mn (lower in r²SCAN than its usual form), fcc Rh and fcc Pt."]}, "run_times": {"relaxation_and_ground_state": ["The learned potential PET-OMat, first guess at the structure, which DFT may not use (4 atoms): 14 s on 4 vCPUs (AMD EPYC).", "r²SCAN single point, 2 runs (4 atoms, spin-polarised): 13 s (150 k-points) and 18 s (560 k-points, light settings) on 4 vCPUs (AMD EPYC).", "r²SCAN relaxation, 5 runs (spin-polarised): from 9 s (4 atoms, 640 k-points, 5 steps) to 22 s (8 atoms, 792 k-points, 6 steps) on 16 vCPUs (AMD EPYC), summing to 74 s.", "r²SCAN single point, 14 runs (spin-polarised, light settings): from 8 s (4 atoms, 560 k-points) to 21 s (8 atoms, 294 k-points) on 4 vCPUs (AMD EPYC), summing to 3.0 min.", "r²SCAN single point, 2 runs (spin-polarised): 12 s (16 atoms, 140 k-points, light settings) and 14 s (8 atoms, 792 k-points) on 16 vCPUs (AMD EPYC).", "r²SCAN single point with band energies (4 atoms, 3,456 k-points, bands at 576 k-points, spin-polarised): 20 s on 16 vCPUs (AMD EPYC).", "r²SCAN single point with density of states (4 atoms, 2,662 k-points, spin-polarised): 15 s on 16 vCPUs (AMD EPYC).", "r²SCAN+SOC single point with density of states (4 atoms, 2,662 k-points): 42 s on 16 vCPUs (AMD EPYC).", "Together these used 62 vCPU-minutes."]}}